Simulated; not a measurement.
{"formula": "MgCdZn2Te4", "space_group": "I-42m", "property": "point defect", "of": {"defect": "F on Te's site"}, "method": {"name": "r²SCAN+rVV10 supercell at one k-point, searched from several starting structures in PBEsol, corrected for its size, and set against HSE06's band edges", "program": "VASP 6.6.1, with our DFT code for the band edges and the permittivity, and pydefect 0.10.1 for the correction"}, "notes": ["Charges from +1 to −3 were calculated, in a supercell of 48 atoms whose images lie 11.7 Å apart. There, at one mean-value k-point, away from Γ, VASP relaxed 21 defect structures with PBEsol, and then, with r²SCAN+rVV10, the best at each charge that the defect held. A relaxation stops, often at its first step in the second functional, once it is predicted to gain under 4 meV more in the first or 8 meV in the second, and that gain is counted. One that runs out of steps may have up to 50 meV left. The size correction (after Kumagai and Oba) uses a static permittivity of 9.5 to 9.6 by axis.", "F₂ is taken as no richer than at 1000 K and 1 bar, and all else is at 0 K.", "The remaining notes are on the crystal's structure and ground state.", "The gap in r²SCAN+rVV10 is typically 20 to 30% too narrow, by our tests.", "With spin–orbit coupling a gap in r²SCAN+rVV10 is usually too narrow, so it needn't be nearer the real one than the gap without."], "caution": "Some of these results are doubtful; see the notes after them.", "values": {"host_band_gap_eV": 2.24, "stable_charges": [1, -1], "transition_levels": [{"charges": "+1/-1", "above_valence_band_eV": 1.42, "below_conduction_band_eV": 0.82}], "formation_energy_with_fermi_level_at_valence_band_top_eV": {"+1": 1.09, "-1": 3.94, "-2": 6.59, "-3": 8.94}, "formation_energy_with_fermi_level_in_mid_gap_eV": 2.21, "growth_for_these_energies": {"favours_the_defect": "most", "chemical_potentials_from_elements_at_0_K_eV": {"F": -5.3, "Te": -1.03}, "in_equilibrium_with": ["the phases into which the crystal would decompose, in its place", "elemental Cd", "solid CdTe from the Materials Project", "solid MgTe from the Materials Project", "solid MgF₂ from the Materials Project"]}}, "structure": {"cell": {"a": 6.249, "c": 12.684}, "sites": [["Mg", "2a", 0, 0, 0], ["Cd", "2b", 0, 0, 0.5], ["Zn", "4d", 0, 0.5, 0.25], ["Te", "8i", 0.2469, 0.2469, 0.134]], "relaxed_in": "r²SCAN+rVV10", "starting_structure": "a calculated one from the Alexandria database"}, "ground_state": {"method": "r²SCAN+rVV10", "program": "our DFT code", "energy_above_hull_meV_per_atom": 17, "magnetic_order": "none"}, "notes_on_the_results": {"notes": ["Aligned by the mean electrostatic potential, HSE06's valence-band top lies 0.25 eV below r²SCAN+rVV10's, and its conduction-band bottom 0.17 eV above r²SCAN+rVV10's, whose gap is 1.81 eV with the supercell's settings. These values leave out spin–orbit coupling, which narrows the ground state's gap by 0.27 eV. Unless it is said below, a deep level stays put while those edges move, so its depth changes by that edge's shift.", "The level (+1/−1) takes more than one electron at once (negative U), and there the charge 0 lies 0.50 eV higher with its electron self-trapped (and its self-interaction taken out).", "At a charge of +1, it has 1 Mg at 1.86 Å and 1 Cd at 2.27 Å, where Te had 2 Zn at 2.65 Å, 1 Mg at 2.77 Å and 1 Cd at 2.81 Å (of which 2 Zn are now 3.80 to 3.84 Å away), and lies 0.9 Å off the site. At a charge of −1, it has 1 Mg at 1.89 Å, 1 Zn at 2.03 Å and 1 Cd at 2.96 Å, where Te had 2 Zn at 2.65 Å, 1 Mg at 2.77 Å and 1 Cd at 2.81 Å (of which 1 Zn is now 3.60 Å away), and lies 1.4 Å off the site, and one Cd atom has moved 1.4 Å towards the defect's site.", "At a charge of −3 it or the atoms near it can rearrange, but the best such structure that was found misses being stable by 0.52 eV where it comes nearest: it has 1 Mg at 1.88 Å and 1 Zn at 2.06 Å, where Te had 2 Zn at 2.65 Å, 1 Mg at 2.77 Å and 1 Cd at 2.81 Å (of which 1 Cd is now 3.26 Å away and 1 Zn is now 3.52 Å away), and lies 2.0 Å off the site, and one Cd atom has moved 1.3 Å towards the defect's site.", "These energies put the crystal 17 meV per atom above its competing phases of other formulas, which is within the functional's error, so it is taken as level with them, which narrows the chemical potentials' range or fixes them.", "These further numbers aren't settled. The distortion that traps the electron costs 0.89 eV, so that its light would peak at 1.04 eV.", "With the Fermi level at the valence-band top, the formation energy is 3.02 eV at a charge of 0. By these runs that charge is never stable.", "The size correction reaches 2.0 eV, so the energy at a charge of −3 is less sure. Only the nearest neighbours are listed, so longer bonds may be left out."], "on_the_method": {"known_error": "Twenty donors' levels were 0.15 eV from measured ones on average, but the seven deeper than 0.1 eV were 0.4 off and the worst 1.4; formation energies were 0.5 eV off for Schottky and Frenkel pairs, nearly all in halides, and a like calculation of neutral oxygen vacancies was 0.8 eV off."}}, "run_times": {"this_property": ["Our DFT code, r²SCAN single point, 2 runs (8 atoms): 4 s (36 k-points) and 11 s (147 k-points) on 4 vCPUs.", "Our DFT code, r²SCAN single point with band energies, 2 runs (8 atoms, 36 k-points): 6 s (bands at 17 k-points) and 15 s (bands at 39 k-points) on 4 vCPUs (AMD EPYC).", "Our DFT code, HSE06 single point with band energies (8 atoms, 75 k-points, bands at 3 k-points): 95 s on 16 vCPUs (AMD EPYC).", "Our DFT code, r²SCAN single point with band energies (8 atoms, 75 k-points, bands at 4 k-points): 10 s on 4 vCPUs (AMD EPYC).", "Our DFT code, r²SCAN DFPT Γ-point phonons, permittivity and Born charges with their ground state (8 atoms, 75 k-points, 6×6×6 k-mesh for the density and further k-points of its own for the field's response): 44 s on 16 vCPUs (AMD EPYC).", "pydefect, finite-size charge corrections, 26 runs: 2 to 4 s each on 4 vCPUs (AMD EPYC), summing to 65 s.", "Its runs, timed or not, include those on the perfect crystal, and any on an element, but not those behind its hull of competing phases."]}}